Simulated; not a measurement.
{"formula": "GaP", "crystal": "GaP", "space_group": "F-43m", "property": "how much a point defect lowers the lattice thermal conductivity", "of": {"defect": "Zn between the atoms", "charge": 2, "unpaired_electrons": 0, "masses_amu": {"Zn": 65.4}, "1e20_per_cm3_as_percent_of_the_atoms": 0.2}, "series": ["Defects between the atoms in GaP, at a charge of +2, as scatterers of heat", "Zn between the atoms in GaP, at each charge, as a scatterer of heat", "Zn between the atoms in different crystals, at a charge of +2, as a scatterer of heat"], "method": {"programs": "VASP 6.6.1 for the forces, phono3py 4.13 for three-phonon scattering and the Boltzmann equation, FourPhonon 1.3 for four-phonon scattering, and our own scripts for the sum over the three lowest branches, isotope scattering (by Tamura's formula), relaxations, force constants and T-matrix", "steps": ["The defect's spin and starting structure were taken from a separate search of ours in VASP, among several structures.", "It was relaxed in r²SCAN in supercells of 64 and 216 sites, and from r²SCAN's structure in HSE06 and in PBEsol in 64, each at that method's own lattice constants, in a uniform background charge. Since one k-point can distort a defect in the small supercell, r²SCAN relaxed it there with 4 symmetric ones, and the force that one alone then leaves was taken out of the other two methods' relaxations. Its distances and stretching constants are given for the large supercell in r²SCAN, and for the small one in the other two.", "In each of those, force constants were calculated for the guest and its first neighbours, and for any far-moved or spin-bearing atoms and their neighbours, by moves of ±0.02 Å, with symmetry used for equivalent atoms. HSE06 and PBEsol take the change from the small supercell to the large one from r²SCAN. Further out, to about 11 Å, the change in the force constants comes from the defect's strain and the pure crystal's third-order constants.", "Each phonon's rate of scattering is the T-matrix's, which holds to all orders for one defect in an endless crystal (after Mingo and others, 2010). It's averaged over the defect's orientations, multiplied by the concentration, and added to the phonon's other rates. A rate that is given for a frequency is a weighted mean over the phonons within about 12% of it, each scaled to it as the fourth power (or within about 20% and as the square, for the pure crystal's). So near a sharp resonance it can be far from the rate at that very frequency. Mass and bonds interfere, so their separate parts don't add up to the whole. A resonance here is a frequency at which one scattering channel's phase shift rises through an odd multiple of π/2, where that channel scatters as strongly as it can. It may be sharp or very broad, and is counted only if the shift goes on by at least 0.1π before it falls back. The shifts are found with the crystal's spectrum smoothed over about 0.2% of its highest frequency, so a resonance that needs a sharper feature of that spectrum, such as a flat band's edge, isn't counted. In 200 tests on coarser grids of frequencies and wavevectors, 96% gave the same result within 3%. In the others the lowest resonance moved by up to 60%, or was found on only one grid.", "The pure crystal was relaxed in each method, at 0 K and with no thermal expansion. HSE06's was relaxed in r²SCAN with the hybrid's change in the forces and stress added, as found in a supercell of 64 atoms.", "Its harmonic force constants come from moving each atom by ±0.02 Å, in r²SCAN in a supercell of 216 atoms. HSE06's and PBEsol's are those, plus the method's own difference from r²SCAN in 64 atoms. Each supercell has one k-point, away from Γ, and a cutoff of 420 eV. The host's Ga has its d shell in the PAW core. The dipoles' long-range part has VASP's Born charges in PBEsol, and the electronic permittivity in r²SCAN from our DFT code. It's multiplied by 1.02 in HSE06 and 0.89 in PBEsol, as fitted to their distant force constants.", "Its third- and fourth-order constants were fitted to the forces in small, randomly shaken supercells, in r²SCAN and in PBEsol. HSE06 has no fit of its own. It takes r²SCAN's, with the third order multiplied by 1.01, the ratio of the two methods' cubic forces in one shaken supercell.", "The conductivity is the lattice's alone, with three-phonon, four-phonon and natural isotope scattering, and is a mean over directions unless one is named. Relaxation times were summed over a mesh of 29,791 wavevectors, except in the three lowest branches, which our own script summed over 6,000 distinct ones that crowd towards Γ. There the three- and four-phonon rates are interpolated, with the three-phonon ones near Γ calculated on meshes two and four times as fine. For longer waves than were calculated, both are taken to fall as the square of the frequency. What the full solution of the Boltzmann equation adds to the relaxation times' result was taken from a mesh of 9,261 wavevectors, and the tunnelling between branches was added."], "known_error": "This method missed our pass mark against measurements at 300 K. For 11 impurities that give few free carriers, r²SCAN's added thermal resistivity is typically off by a factor of 1.6, either way, where the mark was 1.5. The worst three are off by 2.5 to 3, and the conductivity itself typically by 22%. Of 21 pairs of their samples that differ clearly, 15 are in the right order. A twelfth impurity gave no result. No interstitial is in that check. It's much worse for dopants that give free carriers. For five in Si, 3C-SiC and GaN, the measured added resistivity is typically four times r²SCAN's, and can be far more, probably because the carriers' own scattering is left out. So these values aren't those of a crystal with that many free carriers. The change in the force constants is cut off beyond the nearest atoms, in every method alike. Against r²SCAN's own forces for a frozen sound wave, on ten dopants, that put the bonds' part of the scattering off by about 10% in the middle of the acoustic band, and by a typical factor of 1.5 (2.7 at worst) at the lowest frequencies tested, either way. Against published calculations of 12 defects, r²SCAN's added resistivity is within 40% for nine. For three shallow dopants it's about two to four times smaller than theirs, which we haven't explained."}, "results": {"r²SCAN": {"mean_conductivity_at_300_K_without_free_carriers_W_per_m_K": {"pure": 103, "1e17 per cm³": 102, "1e18 per cm³": 97.6, "1e19 per cm³": 74.6, "1e20 per cm³": 38.5, "1e21 per cm³": 17.6}, "defects_per_cm3_that_lower_it_by": {"a tenth": 2.3e+18, "half": 4.2e+19}, "with_1e20_defects_per_cm3": {"fall_at_300_K_percent": 62, "added_thermal_resistivity_at_300_K_m_K_per_kW": 16, "conductivity_at_300_K_with_part_of_the_scattering_W_per_m_K": {"the change of the bonds alone, as if the guest had no mass": 58.0}, "other_conductivities_W_per_m_K": {"at 200 K": {"pure": 173, "with_defects": 55.8}, "at 400 K": {"pure": 71.1, "with_defects": 30.3}, "at 600 K": {"pure": 42.1, "with_defects": 21.7}, "with boundaries that limit free paths to 20 nm, at 300 K": {"pure": 8.03, "with_defects": 5.71}, "with boundaries that limit free paths to 100 nm, at 300 K": {"pure": 22.3, "with_defects": 11.5}, "with boundaries that limit free paths to 1000 nm, at 300 K": {"pure": 58.9, "with_defects": 21.7}}, "below_which_half_of_the_heat_is_carried_by_relaxation_times_at_300_K": {"frequency_THz": {"pure": 2.1}, "free_path_nm": {"pure": 770}}, "mean_scattering_rates_of_phonons_at_300_K_per_ns": {"0.5 THz": {"by_the_defects": 0.012, "by_their_bonds_alone": 0.0029, "in_the_pure_crystal": 0.77}, "1 THz": {"by_the_defects": 0.29, "by_their_bonds_alone": 0.063, "in_the_pure_crystal": 5.0}, "1.5 THz": {"by_the_defects": 3.2, "by_their_bonds_alone": 0.58, "in_the_pure_crystal": 3.6}, "2 THz": {"by_the_defects": 42, "by_their_bonds_alone": 4.8, "in_the_pure_crystal": 3.9}, "3 THz": {"by_the_defects": 76, "by_their_bonds_alone": 53, "in_the_pure_crystal": 28}, "4 THz": {"by_the_defects": 82, "by_their_bonds_alone": 36, "in_the_pure_crystal": 160}}}, "lowest_resonance": {"frequency_THz": 4.0}, "the_guest's_neighbours": [{"to": "4 P", "distance_Å": 2.4, "stretching_constant_eV_per_Å2": 3.6}, {"to": "6 Ga", "distance_Å": 2.85, "stretching_constant_eV_per_Å2": 1.8}], "principal_stiffnesses_against_moving_that_atom_alone_eV_per_Å2": {"Zn": [5.6, 5.6, 5.6]}}, "HSE06": {"mean_conductivity_at_300_K_without_free_carriers_W_per_m_K": {"pure": 113, "1e17 per cm³": 112, "1e18 per cm³": 108, "1e19 per cm³": 82.3, "1e20 per cm³": 41.9, "1e21 per cm³": 18.9}, "defects_per_cm3_that_lower_it_by": {"a tenth": 2.4e+18, "half": 4.1e+19}, "with_1e20_defects_per_cm3": {"fall_at_300_K_percent": 63, "added_thermal_resistivity_at_300_K_m_K_per_kW": 15, "conductivity_at_300_K_with_part_of_the_scattering_W_per_m_K": {"the change of the bonds alone, as if the guest had no mass": 62.8}, "other_conductivities_W_per_m_K": {"at 200 K": {"pure": 189, "with_defects": 60.7}, "at 400 K": {"pure": 78.3, "with_defects": 33.1}, "at 600 K": {"pure": 46.7, "with_defects": 23.8}, "with boundaries that limit free paths to 20 nm, at 300 K": {"pure": 8.41, "with_defects": 5.96}, "with boundaries that limit free paths to 100 nm, at 300 K": {"pure": 23.6, "with_defects": 12.1}, "with boundaries that limit free paths to 1000 nm, at 300 K": {"pure": 63.2, "with_defects": 23.2}}, "below_which_half_of_the_heat_is_carried_by_relaxation_times_at_300_K": {"frequency_THz": {"pure": 2.1}, "free_path_nm": {"pure": 840}}, "mean_scattering_rates_of_phonons_at_300_K_per_ns": {"0.5 THz": {"by_the_defects": 0.011, "by_their_bonds_alone": 0.0025, "in_the_pure_crystal": 0.75}, "1 THz": {"by_the_defects": 0.26, "by_their_bonds_alone": 0.056, "in_the_pure_crystal": 4.4}, "1.5 THz": {"by_the_defects": 2.8, "by_their_bonds_alone": 0.53, "in_the_pure_crystal": 3.4}, "2 THz": {"by_the_defects": 30, "by_their_bonds_alone": 4.1, "in_the_pure_crystal": 3.5}, "3 THz": {"by_the_defects": 78, "by_their_bonds_alone": 56, "in_the_pure_crystal": 24}, "4 THz": {"by_the_defects": 80, "by_their_bonds_alone": 41, "in_the_pure_crystal": 120}}}, "lowest_resonance": {"frequency_THz": 4.2}, "the_guest's_neighbours": [{"to": "4 P", "distance_Å": 2.41, "stretching_constant_eV_per_Å2": 3.8}, {"to": "6 Ga", "distance_Å": 2.84, "stretching_constant_eV_per_Å2": 2.0}], "principal_stiffnesses_against_moving_that_atom_alone_eV_per_Å2": {"Zn": [6.1, 6.1, 6.1]}}, "PBEsol": {"mean_conductivity_at_300_K_without_free_carriers_W_per_m_K": {"pure": 98.3, "1e17 per cm³": 97.8, "1e18 per cm³": 93.5, "1e19 per cm³": 72.6, "1e20 per cm³": 38.9, "1e21 per cm³": 17.8}, "defects_per_cm3_that_lower_it_by": {"a tenth": 2.4e+18, "half": 4.8e+19}, "with_1e20_defects_per_cm3": {"fall_at_300_K_percent": 60, "added_thermal_resistivity_at_300_K_m_K_per_kW": 16, "conductivity_at_300_K_with_part_of_the_scattering_W_per_m_K": {"the change of the bonds alone, as if the guest had no mass": 56.1}, "other_conductivities_W_per_m_K": {"at 200 K": {"pure": 168, "with_defects": 56.4}, "at 400 K": {"pure": 66.4, "with_defects": 30.4}, "at 600 K": {"pure": 38.3, "with_defects": 21.4}, "with boundaries that limit free paths to 20 nm, at 300 K": {"pure": 8.13, "with_defects": 5.9}, "with boundaries that limit free paths to 100 nm, at 300 K": {"pure": 22.0, "with_defects": 11.8}, "with boundaries that limit free paths to 1000 nm, at 300 K": {"pure": 56.3, "with_defects": 21.8}}, "below_which_half_of_the_heat_is_carried_by_relaxation_times_at_300_K": {"frequency_THz": {"pure": 2.0}, "free_path_nm": {"pure": 760}}, "mean_scattering_rates_of_phonons_at_300_K_per_ns": {"0.5 THz": {"by_the_defects": 0.014, "by_their_bonds_alone": 0.003, "in_the_pure_crystal": 0.88}, "1 THz": {"by_the_defects": 0.37, "by_their_bonds_alone": 0.07, "in_the_pure_crystal": 3.4}, "1.5 THz": {"by_the_defects": 4.8, "by_their_bonds_alone": 0.79, "in_the_pure_crystal": 3.5}, "2 THz": {"by_the_defects": 76, "by_their_bonds_alone": 12, "in_the_pure_crystal": 5.6}, "3 THz": {"by_the_defects": 60, "by_their_bonds_alone": 50, "in_the_pure_crystal": 32}, "4 THz": {"by_the_defects": 76, "by_their_bonds_alone": 43, "in_the_pure_crystal": 110}}}, "lowest_resonance": "none up to 4 THz, below which over 90% of the pure crystal's heat is carried", "the_guest's_neighbours": [{"to": "4 P", "distance_Å": 2.41, "stretching_constant_eV_per_Å2": 3.5}, {"to": "6 Ga", "distance_Å": 2.84, "stretching_constant_eV_per_Å2": 1.8}], "principal_stiffnesses_against_moving_that_atom_alone_eV_per_Å2": {"Zn": [5.6, 5.6, 5.6]}}}, "agreement": "At 300 K, 1e20 of these defects per cm³ lower the mean conductivity by 62% in r²SCAN, 63% in HSE06 and 60% in PBEsol. So the methods agree closely on the added resistivity, whose largest value is 1.08 times the smallest. The lowest resonance is at 4.0 THz in r²SCAN and 4.2 THz in HSE06, but PBEsol has none in the range that was searched.", "structure": {"host": {"cell_in_Å": {"r²SCAN": {"a": 5.467}, "HSE06": {"a": 5.463}, "PBEsol": {"a": 5.474}}, "sites_in_r²SCAN": [["Ga", "4a", 0.0, 0.0, 0.0], ["P", "4c", 0.25, 0.25, 0.25]], "starting_structure": "a measured one from the Crystallography Open Database"}, "the_guest's_place_in_r²SCAN_as_fractions_of_the_cell": [0.001, 0.0, 0.5], "nearby_atoms_in_r²SCAN_in_Å_from_the_guest_with_x_along_a_and_y_in_the_plane_of_a_and_b": [["Zn", 0.0, 0.0, 0.0], ["P", -1.39, 1.39, 1.39], ["P", 1.38, -1.39, 1.39], ["P", -1.39, -1.39, -1.39], ["P", 1.39, 1.39, -1.39], ["Ga", 0.0, 0.0, 2.85], ["Ga", 0.0, 2.85, 0.0], ["Ga", 0.0, -2.85, 0.0], ["Ga", 2.85, 0.0, 0.0], ["Ga", 0.0, 0.0, -2.85], ["Ga", -2.86, 0.0, 0.0]]}, "notes": {"on all the methods": ["These values are for this defect alone, spread at random, with no clusters or precipitates. The higher concentrations may be far more than the crystal can dissolve.", "A charged defect comes with free carriers or with other defects that balance its charge, and their own scattering is left out, as is any heat that carriers conduct. For a shallow dopant, the free carriers can scatter more than the dopant does.", "The charge's pull on the ions is included only within the supercell. In 16 tests in r²SCAN, carrying it on to 11 Å by Coulomb's law typically raised the added resistivity by about 10% (from −4 to +21%), so it's probably a little low here, unless other charges screen that pull. The rates at the lowest frequencies typically rose by half, and at most nearly threefold, while some others fell. In 56 more tests it moved the lowest resonance by over 10% in about a tenth, and at most by a factor of two.", "Spin–orbit coupling is left out.", "In r²SCAN, the added resistivity at 1e20 per cm³ changes by under 0.1% without the finest mesh of wavevectors, by relaxation times.", "The pure crystal's own force constants and scattering rates were calculated once beforehand, in 113 core-hours, which the runs below leave out.", "VASP prints its BRMIX warning once in a charged cell's first, rough run, since that starts from neutral atoms' density. That one is harmless."]}, "run_times": ["r²SCAN relaxation in VASP, 2 runs (65 to 217 atoms): 599 to 1,689 s each on 32 vCPUs (AMD EPYC, Intel Xeon).", "r²SCAN relaxation in VASP (65 atoms): 253 s on 16 vCPUs (AMD EPYC).", "r²SCAN force constants in VASP (65 atoms): 872 s on 16 vCPUs (AMD EPYC).", "the change in the force constants, and the supercell's stability, 4 runs: 1 to 2 s each on 4 vCPUs (AMD EPYC, Intel Xeon).", "r²SCAN force constants in VASP, 3 runs (217 atoms): 1,067 to 1,519 s each on 32 vCPUs (AMD EPYC).", "the T-matrix, and the Boltzmann equation in phono3py, 3 runs: 343 to 471 s each on 16 vCPUs (AMD EPYC).", "the scattering's phase shifts, for any resonances, 3 runs: 54 to 75 s each on 16 vCPUs (AMD EPYC).", "HSE06 relaxation in VASP (65 atoms): 555 s on 16 vCPUs (AMD EPYC).", "HSE06 force constants in VASP (65 atoms): 1,559 s on 16 vCPUs (AMD EPYC).", "PBEsol relaxation in VASP (65 atoms): 41 s on 16 vCPUs (AMD EPYC).", "PBEsol force constants in VASP (65 atoms): 226 s on 16 vCPUs (AMD EPYC)."]}